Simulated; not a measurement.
{"material": "amorphous Al₀.₉Lu₀.₁O₁.₅ on GaN", "family": "amorphous insulators on GaN and silicon carbide", "design": {"channel": "GaN", "host": "Al", "guest": "Lu", "share": 0.1, "nitrogen": 0}, "what": "one periodic stack of amorphous Al₀.₉Lu₀.₁O₁.₅ and GaN(0001), with two interfaces", "formula": "Al45Ga120Lu5H18N120O84", "method": "Quenched from the melt with the learned potential PET-MAD, and partly relaxed in r²SCAN with the channel's inner planes held. The barriers use this stack's line-up, HSE06 edges for the channel, and dielectric-dependent PBE0 edges for the vibrating glass. The channel is two mirrored halves, whose backs are capped with hydrogen and face each other across a gap.", "check_against_measurements": {"summary": "Barriers for holes were compared with 18 photoemission values from three groups, mostly of simple oxides on GaN. A change of insulator within one group's values was 0.63 eV off, against 1.03 eV for predicting no change, but among the metal oxides alone it was hardly better than predicting no change. Barriers for electrons failed the same check (1.6 eV off, no better than no change), and oxynitrides, the interface's own dipole and the other properties are unchecked.", "properties": {"barrier for holes": {"bar": "missed, with an error in a change of 0.63 eV, where 0.5 was allowed and predicting no change gives 1.03", "least_change_taken_as_resolved": "0.65 eV"}}, "failed": {"barrier for electrons": "an error in a change of 1.63 eV, against a bar of 0.50 and 1.60 for predicting no change"}}, "known_limit": "Against 12 measured cases on GaN and SiC, ten of this method's conduction edges were within about 0.8 eV, as often high as low. MgO's was about 3 eV too low, and that of an oxide of Al and Ti 1.5 eV too high. So a change in the barrier for electrons between insulators was no better than predicting none.", "caveats": ["By our own rule, a cell is partly crystallised if its cations' strongest Bragg peak is over half a perfect crystal's. Glassy ones have 0.15 to 0.4 of it, and some lie between.", "The hybrid's gaps of these glasses can miss those of real films by about 2 eV either way. Silica's is 9.9 eV against a measured 8.9 (Afanas'ev and Stesmans, 2000), and MgO's barriers on GaN are 2.3 eV for holes and 0.1 for electrons, against a measured 1.2 and 2.8 (Supardan and colleagues, 2019)."], "against_photoemission": "This very pair wasn't compared. In the check's Al₂O₃ on GaN, the insulator's conduction edge over the channel's valence edge is 0.13 eV above the median of 3 series of measurements (whose values span 0.8 eV), and the barrier for holes is within 0.1 eV of the median of 2 series of measurements (whose values span 0.8 eV). This design may miss by another amount.", "quench_ps": 13.8, "partly_crystallised": false, "strongest_bragg_peak_of_the_cations": 0.269, "barriers_ev": {"electrons": 2.285, "holes": 1.405}, "r2scan_gap_at_one_k_point_ev": 2.101, "largest_force_left_ev_angstrom": 0.108, "structure_from_learned_potential": {"lattice_angstrom": [[9.567, 5.524, 0.0], [-9.567, 5.524, 0.0], [0.0, 0.0, 45.616]], "sites_fractional": [["Ga", 0.0011, 0.5045, 0.6159], ["Ga", 0.1748, 0.8369, 0.6168], ["Ga", 0.9999, 0.9984, 0.6128], ["Ga", 0.163, 0.3322, 0.6162], ["Ga", 0.3399, 0.6703, 0.6153], ["Ga", 0.3284, 0.1644, 0.6139], ["Ga", 0.4977, 0.4982, 0.6159], ["Ga", 0.6736, 0.8351, 0.6117], ["Ga", 0.5076, 0.003, 0.6148], ["Ga", 0.6626, 0.3295, 0.6135], ["Ga", 0.8361, 0.6671, 0.6141], ["Ga", 0.8378, 0.1722, 0.6147], ["N", 0.1707, 0.6677, 0.602], ["N", 0.3403, 0.0042, 0.6013], ["N", 0.164, 0.1677, 0.6006], ["N", 0.3311, 0.4978, 0.6021], ["N", 0.5046, 0.8354, 0.6001], ["N", 0.4972, 0.3327, 0.6008], ["N", 0.6663, 0.6629, 0.601], ["N", 0.8371, 0.0052, 0.6], ["N", 0.6705, 0.1689, 0.5999], ["N", 0.8318, 0.4985, 0.6016], ["N", 0.005, 0.8333, 0.6008], ["N", 0.0038, 0.34, 0.6011], ["Ga", 0.1673, 0.6668, 0.5588], ["Ga", 0.3344, 0.0003, 0.5584], ["Ga", 0.1665, 0.1675, 0.5578], ["Ga", 0.3327, 0.4995, 0.5587], ["Ga", 0.5, 0.8337, 0.5577], ["Ga", 0.4996, 0.3334, 0.558], ["Ga", 0.6662, 0.6652, 0.5579], ["Ga", 0.8341, 0.0015, 0.5574], ["Ga", 0.667, 0.1665, 0.5577], ["Ga", 0.8334, 0.4995, 0.5582], ["Ga", 0.0014, 0.8333, 0.558], ["Ga", 0.0009, 0.3346, 0.5583], ["N", 0.0, 0.5, 0.5441], ["N", 0.1667, 0.8333, 0.5441], ["N", 0.0, 0.0, 0.5441], ["N", 0.1667, 0.3333, 0.5441], ["N", 0.3333, 0.6667, 0.5441], ["N", 0.3333, 0.1667, 0.5441], ["N", 0.5, 0.5, 0.5441], ["N", 0.6667, 0.8333, 0.5441], ["N", 0.5, 0.0, 0.5441], ["N", 0.6667, 0.3333, 0.5441], ["N", 0.8333, 0.6667, 0.5441], ["N", 0.8333, 0.1667, 0.5441], ["Ga", 0.0, 0.5, 0.5012], ["Ga", 0.1667, 0.8333, 0.5012], ["Ga", 0.0, 0.0, 0.5012], ["Ga", 0.1667, 0.3333, 0.5012], ["Ga", 0.3333, 0.6667, 0.5012], ["Ga", 0.3333, 0.1667, 0.5012], ["Ga", 0.5, 0.5, 0.5012], ["Ga", 0.6667, 0.8333, 0.5012], ["Ga", 0.5, 0.0, 0.5012], ["Ga", 0.6667, 0.3333, 0.5012], ["Ga", 0.8333, 0.6667, 0.5012], ["Ga", 0.8333, 0.1667, 0.5012], ["N", 0.1667, 0.6667, 0.4872], ["N", 0.3333, 1.0, 0.4872], ["N", 0.1667, 0.1667, 0.4872], ["N", 0.3333, 0.5, 0.4872], ["N", 0.5, 0.8333, 0.4872], ["N", 0.5, 0.3333, 0.4872], ["N", 0.6667, 0.6667, 0.4872], ["N", 0.8333, 1.0, 0.4872], ["N", 0.6667, 0.1667, 0.4872], ["N", 0.8333, 0.5, 0.4872], ["N", 0.0, 0.8333, 0.4872], ["N", 1.0, 0.3333, 0.4872], ["Ga", 0.1667, 0.6667, 0.4443], ["Ga", 0.3333, 1.0, 0.4443], ["Ga", 0.1667, 0.1667, 0.4443], ["Ga", 0.3333, 0.5, 0.4443], ["Ga", 0.5, 0.8333, 0.4443], ["Ga", 0.5, 0.3333, 0.4443], ["Ga", 0.6667, 0.6667, 0.4443], ["Ga", 0.8333, 1.0, 0.4443], ["Ga", 0.6667, 0.1667, 0.4443], ["Ga", 0.8333, 0.5, 0.4443], ["Ga", 0.0, 0.8333, 0.4443], ["Ga", 1.0, 0.3333, 0.4443], ["N", 0.0, 0.5, 0.4302], ["N", 0.1667, 0.8333, 0.4302], ["N", 0.0, 0.0, 0.4302], ["N", 0.1667, 0.3333, 0.4302], ["N", 0.3333, 0.6667, 0.4302], ["N", 0.3333, 0.1667, 0.4302], ["N", 0.5, 0.5, 0.4302], ["N", 0.6667, 0.8333, 0.4302], ["N", 0.5, 0.0, 0.4302], ["N", 0.6667, 0.3333, 0.4302], ["N", 0.8333, 0.6667, 0.4302], ["N", 0.8333, 0.1667, 0.4302], ["Ga", 0.0, 0.5, 0.3873], ["Ga", 0.1667, 0.8333, 0.3873], ["Ga", 0.0, 0.0, 0.3873], ["Ga", 0.1667, 0.3333, 0.3873], ["Ga", 0.3333, 0.6667, 0.3873], ["Ga", 0.3333, 0.1667, 0.3873], ["Ga", 0.5, 0.5, 0.3873], ["Ga", 0.6667, 0.8333, 0.3873], ["Ga", 0.5, 0.0, 0.3873], ["Ga", 0.6667, 0.3333, 0.3873], ["Ga", 0.8333, 0.6667, 0.3873], ["Ga", 0.8333, 0.1667, 0.3873], ["N", 0.1667, 0.6667, 0.3733], ["N", 0.3333, 1.0, 0.3733], ["N", 0.1667, 0.1667, 0.3733], ["N", 0.3333, 0.5, 0.3733], ["N", 0.5, 0.8333, 0.3733], ["N", 0.5, 0.3333, 0.3733], ["N", 0.6667, 0.6667, 0.3733], ["N", 0.8333, 1.0, 0.3733], ["N", 0.6667, 0.1667, 0.3733], ["N", 0.8333, 0.5, 0.3733], ["N", 0.0, 0.8333, 0.3733], ["N", 1.0, 0.3333, 0.3733], ["H", 0.3333, 1.0, 0.3509], ["H", 0.1667, 0.1667, 0.3509], ["H", 0.3333, 0.5, 0.3509], ["H", 0.5, 0.8333, 0.3509], ["H", 0.6667, 0.6667, 0.3509], ["H", 0.6667, 0.1667, 0.3509], ["H", 0.8333, 0.5, 0.3509], ["H", 0.0, 0.8333, 0.3509], ["H", 1.0, 0.3333, 0.3509], ["Ga", 0.0028, 0.5032, 0.0006], ["Ga", 0.1701, 0.8338, 0.0017], ["Ga", 0.004, 0.0031, 0.002], ["Ga", 0.1708, 0.3378, 0.0004], ["Ga", 0.3393, 0.6705, 0.0033], ["Ga", 0.334, 0.1651, 0.9988], ["Ga", 0.5021, 0.4993, 0.0007], ["Ga", 0.6678, 0.8346, 0.9986], ["Ga", 0.5057, 0.0008, 0.9986], ["Ga", 0.6696, 0.3313, 0.9993], ["Ga", 0.8354, 0.6714, 0.9987], ["Ga", 0.8393, 0.1704, 0.9984], ["N", 0.1696, 0.6682, 0.0149], ["N", 0.3378, 0.0013, 0.0134], ["N", 0.1708, 0.1705, 0.0138], ["N", 0.337, 0.5007, 0.0155], ["N", 0.5065, 0.8375, 0.015], ["N", 0.5007, 0.3308, 0.0134], ["N", 0.6689, 0.6673, 0.0133], ["N", 0.8359, 0.0025, 0.0135], ["N", 0.6717, 0.1669, 0.0138], ["N", 0.8341, 0.5034, 0.013], ["N", 0.0019, 0.8338, 0.0148], ["N", 0.0034, 0.337, 0.014], ["Ga", 0.1667, 0.6667, 0.0575], ["Ga", 0.3348, 0.0007, 0.0566], ["Ga", 0.1678, 0.1676, 0.0569], ["Ga", 0.3339, 0.4996, 0.0575], ["Ga", 0.5019, 0.8349, 0.0572], ["Ga", 0.5001, 0.3327, 0.0565], ["Ga", 0.6673, 0.6672, 0.0565], ["Ga", 0.833, 0.0005, 0.0565], ["Ga", 0.6675, 0.1665, 0.0564], ["Ga", 0.833, 0.5005, 0.0563], ["Ga", 0.9996, 0.8328, 0.0573], ["Ga", 0.0, 0.3333, 0.0568], ["N", 0.0, 0.5, 0.071], ["N", 0.1667, 0.8333, 0.071], ["N", 0.0, 0.0, 0.071], ["N", 0.1667, 0.3333, 0.071], ["N", 0.3333, 0.6667, 0.071], ["N", 0.3333, 0.1667, 0.071], ["N", 0.5, 0.5, 0.071], ["N", 0.6667, 0.8333, 0.071], ["N", 0.5, 0.0, 0.071], ["N", 0.6667, 0.3333, 0.071], ["N", 0.8333, 0.6667, 0.071], ["N", 0.8333, 0.1667, 0.071], ["Ga", 0.0, 0.5, 0.1139], ["Ga", 0.1667, 0.8333, 0.1139], ["Ga", 0.0, 0.0, 0.1139], ["Ga", 0.1667, 0.3333, 0.1139], ["Ga", 0.3333, 0.6667, 0.1139], ["Ga", 0.3333, 0.1667, 0.1139], ["Ga", 0.5, 0.5, 0.1139], ["Ga", 0.6667, 0.8333, 0.1139], ["Ga", 0.5, 0.0, 0.1139], ["Ga", 0.6667, 0.3333, 0.1139], ["Ga", 0.8333, 0.6667, 0.1139], ["Ga", 0.8333, 0.1667, 0.1139], ["N", 0.1667, 0.6667, 0.1279], ["N", 0.3333, 1.0, 0.1279], ["N", 0.1667, 0.1667, 0.1279], ["N", 0.3333, 0.5, 0.1279], ["N", 0.5, 0.8333, 0.1279], ["N", 0.5, 0.3333, 0.1279], ["N", 0.6667, 0.6667, 0.1279], ["N", 0.8333, 1.0, 0.1279], ["N", 0.6667, 0.1667, 0.1279], ["N", 0.8333, 0.5, 0.1279], ["N", 0.0, 0.8333, 0.1279], ["N", 1.0, 0.3333, 0.1279], ["Ga", 0.1667, 0.6667, 0.1708], ["Ga", 0.3333, 1.0, 0.1708], ["Ga", 0.1667, 0.1667, 0.1708], ["Ga", 0.3333, 0.5, 0.1708], ["Ga", 0.5, 0.8333, 0.1708], ["Ga", 0.5, 0.3333, 0.1708], ["Ga", 0.6667, 0.6667, 0.1708], ["Ga", 0.8333, 1.0, 0.1708], ["Ga", 0.6667, 0.1667, 0.1708], ["Ga", 0.8333, 0.5, 0.1708], ["Ga", 0.0, 0.8333, 0.1708], ["Ga", 1.0, 0.3333, 0.1708], ["N", 0.0, 0.5, 0.1848], ["N", 0.1667, 0.8333, 0.1848], ["N", 0.0, 0.0, 0.1848], ["N", 0.1667, 0.3333, 0.1848], ["N", 0.3333, 0.6667, 0.1848], ["N", 0.3333, 0.1667, 0.1848], ["N", 0.5, 0.5, 0.1848], ["N", 0.6667, 0.8333, 0.1848], ["N", 0.5, 0.0, 0.1848], ["N", 0.6667, 0.3333, 0.1848], ["N", 0.8333, 0.6667, 0.1848], ["N", 0.8333, 0.1667, 0.1848], ["Ga", 0.0, 0.5, 0.2277], ["Ga", 0.1667, 0.8333, 0.2277], ["Ga", 0.0, 0.0, 0.2277], ["Ga", 0.1667, 0.3333, 0.2277], ["Ga", 0.3333, 0.6667, 0.2277], ["Ga", 0.3333, 0.1667, 0.2277], ["Ga", 0.5, 0.5, 0.2277], ["Ga", 0.6667, 0.8333, 0.2277], ["Ga", 0.5, 0.0, 0.2277], ["Ga", 0.6667, 0.3333, 0.2277], ["Ga", 0.8333, 0.6667, 0.2277], ["Ga", 0.8333, 0.1667, 0.2277], ["N", 0.1667, 0.6667, 0.2418], ["N", 0.3333, 1.0, 0.2418], ["N", 0.1667, 0.1667, 0.2418], ["N", 0.3333, 0.5, 0.2418], ["N", 0.5, 0.8333, 0.2418], ["N", 0.5, 0.3333, 0.2418], ["N", 0.6667, 0.6667, 0.2418], ["N", 0.8333, 1.0, 0.2418], ["N", 0.6667, 0.1667, 0.2418], ["N", 0.8333, 0.5, 0.2418], ["N", 0.0, 0.8333, 0.2418], ["N", 1.0, 0.3333, 0.2418], ["H", 0.3333, 1.0, 0.2641], ["H", 0.1667, 0.1667, 0.2641], ["H", 0.3333, 0.5, 0.2641], ["H", 0.5, 0.8333, 0.2641], ["H", 0.6667, 0.6667, 0.2641], ["H", 0.6667, 0.1667, 0.2641], ["H", 0.8333, 0.5, 0.2641], ["H", 0.0, 0.8333, 0.2641], ["H", 1.0, 0.3333, 0.2641], ["O", 0.3403, 0.5655, 0.9124], ["Al", 0.1024, 0.7793, 0.8299], ["Al", 0.4745, 0.3055, 0.6687], ["O", 0.8782, 0.9483, 0.9099], ["O", 0.48, 0.3002, 0.7062], ["O", 0.6525, 0.3074, 0.9598], ["O", 0.0115, 0.6428, 0.9073], ["O", 0.8518, 0.3432, 0.9065], ["O", 0.0119, 0.7962, 0.8611], ["O", 0.5335, 0.1537, 0.8061], ["O", 0.311, 0.1402, 0.9574], ["O", 0.8526, 0.6848, 0.6549], ["Al", 0.1374, 0.1481, 0.6712], ["O", 0.8172, 0.8102, 0.707], ["Al", 0.8993, 0.7249, 0.728], ["O", 0.3233, 0.4731, 0.8474], ["O", 0.2803, 0.0201, 0.8631], ["Al", 0.4745, 0.8493, 0.7326], ["O", 0.5414, 0.2984, 0.8488], ["Al", 0.2142, 0.0792, 0.8359], ["Al", 0.3215, 0.2828, 0.7764], ["O", 0.5489, 0.7922, 0.7028], ["O", 0.8243, 0.7331, 0.8089], ["Al", 0.0041, 0.3688, 0.6776], ["O", 0.3129, 0.1522, 0.7535], ["Al", 0.8491, 0.866, 0.9447], ["O", 0.6895, 0.8323, 0.9587], ["Al", 0.412, 0.8394, 0.8446], ["Al", 0.554, 0.8474, 0.6667], ["Al", 0.7913, 0.0228, 0.7671], ["O", 0.5958, 0.124, 0.7051], ["Al", 0.6557, 0.7386, 0.7285], ["Al", 0.846, 0.4895, 0.8939], ["O", 0.5123, 0.0137, 0.858], ["O", 0.6405, 0.8616, 0.753], ["Al", 0.8453, 0.4581, 0.8226], ["Lu", 0.3853, 0.5433, 0.6877], ["O", 0.8489, 0.2146, 0.6539], ["O", 0.5053, 0.7642, 0.8585], ["O", 0.808, 0.8339, 0.8643], ["O", 0.2887, 0.0049, 0.7112], ["Al", 0.6153, 0.4458, 0.7282], ["O", 0.8482, 0.3331, 0.6979], ["O", 0.2211, 0.8515, 0.6543], ["O", 0.5367, 0.558, 0.7191], ["O", 0.1056, 0.9219, 0.9096], ["O", 0.308, 0.7762, 0.7092], ["O", 0.0271, 0.8703, 0.7508], ["Al", 0.7476, 0.942, 0.8818], ["O", 0.0055, 0.627, 0.81], ["O", 0.0333, 0.7372, 0.7007], ["O", 0.504, 0.4103, 0.7768], ["Al", 0.6653, 0.5904, 0.7893], ["O", 0.045, 0.2834, 0.831], ["O", 0.0707, 0.5828, 0.7507], ["Al", 0.3984, 0.6829, 0.7879], ["Al", 0.9853, 0.9261, 0.8821], ["O", 0.4085, 0.3687, 0.8941], ["O", 0.4072, 0.6903, 0.6535], ["Al", 0.1607, 0.9871, 0.9455], ["O", 0.702, 0.8398, 0.6527], ["O", 0.8199, 0.1548, 0.7437], ["O", 0.3195, 0.8642, 0.9044], ["Al", 0.4603, 0.1406, 0.7286], ["O", 0.723, 0.0718, 0.7987], ["Al", 0.4969, 0.6217, 0.8413], ["O", 0.4816, 0.9958, 0.7523], ["Al", 0.15, 0.8032, 0.8877], ["O", 0.5191, 0.9875, 0.9589], ["O", 0.6175, 0.2874, 0.6538], ["O", 0.013, 0.9903, 0.9612], ["O", 0.4791, 0.4622, 0.6564], ["O", 0.865, 0.7058, 0.9561], ["O", 0.8638, 0.1977, 0.9581], ["Al", 0.0625, 0.5369, 0.7865], ["O", 0.0834, 0.0813, 0.8596], ["O", 0.1675, 0.4836, 0.7006], ["Lu", 0.6812, 0.1577, 0.9316], ["Al", 0.5998, 0.1798, 0.8432], ["Al", 0.006, 0.6748, 0.9455], ["Al", 0.7457, 0.243, 0.7292], ["Al", 0.8087, 0.6897, 0.8479], ["O", 0.4378, 0.8484, 0.805], ["O", 0.1297, 0.3043, 0.658], ["O", 0.2196, 0.3549, 0.781], ["O", 0.3665, 0.6768, 0.7503], ["O", 0.7031, 0.4604, 0.8053], ["O", 0.8385, 0.0956, 0.8599], ["Al", 0.3463, 0.516, 0.9489], ["Al", 0.5255, 0.3121, 0.8082], ["O", 0.12, 0.9289, 0.8109], ["O", 0.5725, 0.0064, 0.6534], ["O", 0.8385, 0.5405, 0.8569], ["O", 0.6357, 0.3023, 0.7447], ["O", 0.741, 0.6596, 0.7539], ["Al", 0.0187, 0.1963, 0.8647], ["Al", 0.691, 0.1881, 0.6722], ["O", 0.7869, 0.5476, 0.7094], ["O", 0.639, 0.9653, 0.9062], ["O", 0.6816, 0.4664, 0.9045], ["O", 0.1117, 0.3165, 0.8926], ["Al", 0.5662, 0.4242, 0.8748], ["Al", 0.1667, 0.0324, 0.7323], ["Al", 0.965, 0.8805, 0.7881], ["O", 0.0081, 0.528, 0.96], ["O", 0.5154, 0.1696, 0.9076], ["Al", 0.2049, 0.6135, 0.7282], ["O", 0.4771, 0.4801, 0.9601], ["O", 0.7778, 0.2865, 0.8412], ["O", 0.5233, 0.639, 0.8024], ["Al", 0.2164, 0.8479, 0.6917], ["O", 0.228, 0.7665, 0.8515], ["O", 0.3624, 0.6686, 0.9639], ["Al", 0.5452, 0.0199, 0.7886], ["Al", 0.862, 0.2134, 0.8201], ["Lu", 0.5003, 0.3225, 0.9349], ["O", 0.6173, 0.5739, 0.8525], ["Lu", 0.4596, 0.8181, 0.9292], ["Al", 0.2046, 0.4084, 0.8155], ["O", 0.9895, 0.5111, 0.6573], ["O", 0.3276, 0.223, 0.8133], ["O", 0.1137, 0.1158, 0.7076], ["O", 0.9255, 0.0089, 0.7824], ["O", 0.1865, 0.3713, 0.96], ["Al", 0.2935, 0.4308, 0.8866], ["Al", 0.4072, 0.0297, 0.8866], ["Al", 0.8479, 0.8372, 0.6695], ["Lu", 0.0184, 0.3633, 0.9332], ["O", 0.9964, 0.9918, 0.6542], ["Al", 0.9077, 0.5885, 0.6799], ["O", 0.2266, 0.5732, 0.803], ["O", 0.9215, 0.3768, 0.7981], ["O", 0.1521, 0.8308, 0.9603], ["O", 0.3045, 0.1801, 0.6547]]}, "structure_after_r2scan": {"lattice_angstrom": [[9.567, 5.524, 0.0], [-9.567, 5.524, 0.0], [0.0, 0.0, 45.616]], "sites_fractional": [["Ga", 0.9989, 0.503, 0.6162], ["Ga", 0.1692, 0.8329, 0.617], ["Ga", 0.9958, 0.9938, 0.6134], ["Ga", 0.1583, 0.328, 0.6166], ["Ga", 0.3349, 0.6653, 0.6149], ["Ga", 0.3241, 0.1616, 0.6144], ["Ga", 0.4946, 0.496, 0.6161], ["Ga", 0.6708, 0.8317, 0.6118], ["Ga", 0.4999, 0.996, 0.6132], ["Ga", 0.6578, 0.3272, 0.6131], ["Ga", 0.832, 0.6608, 0.6159], ["Ga", 0.8346, 0.171, 0.6163], ["N", 0.1679, 0.6658, 0.6017], ["N", 0.3349, 0.0011, 0.6011], ["N", 0.1597, 0.1637, 0.6008], ["N", 0.3272, 0.4934, 0.6021], ["N", 0.5012, 0.8305, 0.5997], ["N", 0.4926, 0.33, 0.6006], ["N", 0.6643, 0.66, 0.6012], ["N", 0.8342, 0.0041, 0.6007], ["N", 0.6665, 0.1652, 0.6003], ["N", 0.8285, 0.4948, 0.6017], ["N", 0.9993, 0.8282, 0.6012], ["N", 0.9991, 0.3363, 0.6015], ["Ga", 0.1669, 0.6667, 0.5588], ["Ga", 0.3334, 0.0001, 0.5583], ["Ga", 0.1658, 0.167, 0.5581], ["Ga", 0.3322, 0.4987, 0.5588], ["Ga", 0.4997, 0.8329, 0.5575], ["Ga", 0.4987, 0.3331, 0.558], ["Ga", 0.6663, 0.6647, 0.5582], ["Ga", 0.834, 0.0018, 0.5579], ["Ga", 0.6673, 0.1665, 0.5579], ["Ga", 0.8332, 0.4997, 0.5584], ["Ga", 0.0004, 0.8323, 0.5584], ["Ga", 0.0002, 0.334, 0.5587], ["N", 0.0, 0.5, 0.5441], ["N", 0.1667, 0.8333, 0.5441], ["N", 0.0, 0.0, 0.5441], ["N", 0.1667, 0.3333, 0.5441], ["N", 0.3333, 0.6667, 0.5441], ["N", 0.3333, 0.1667, 0.5441], ["N", 0.5, 0.5, 0.5441], ["N", 0.6667, 0.8333, 0.5441], ["N", 0.5, 0.0, 0.5441], ["N", 0.6667, 0.3333, 0.5441], ["N", 0.8333, 0.6667, 0.5441], ["N", 0.8333, 0.1667, 0.5441], ["Ga", 0.0, 0.5, 0.5012], ["Ga", 0.1667, 0.8333, 0.5012], ["Ga", 0.0, 0.0, 0.5012], ["Ga", 0.1667, 0.3333, 0.5012], ["Ga", 0.3333, 0.6667, 0.5012], ["Ga", 0.3333, 0.1667, 0.5012], ["Ga", 0.5, 0.5, 0.5012], ["Ga", 0.6667, 0.8333, 0.5012], ["Ga", 0.5, 0.0, 0.5012], ["Ga", 0.6667, 0.3333, 0.5012], ["Ga", 0.8333, 0.6667, 0.5012], ["Ga", 0.8333, 0.1667, 0.5012], ["N", 0.1667, 0.6667, 0.4872], ["N", 0.3333, 1.0, 0.4872], ["N", 0.1667, 0.1667, 0.4872], ["N", 0.3333, 0.5, 0.4872], ["N", 0.5, 0.8333, 0.4872], ["N", 0.5, 0.3333, 0.4872], ["N", 0.6667, 0.6667, 0.4872], ["N", 0.8333, 1.0, 0.4872], ["N", 0.6667, 0.1667, 0.4872], ["N", 0.8333, 0.5, 0.4872], ["N", 0.0, 0.8333, 0.4872], ["N", 1.0, 0.3333, 0.4872], ["Ga", 0.1667, 0.6667, 0.4443], ["Ga", 0.3333, 1.0, 0.4443], ["Ga", 0.1667, 0.1667, 0.4443], ["Ga", 0.3333, 0.5, 0.4443], ["Ga", 0.5, 0.8333, 0.4443], ["Ga", 0.5, 0.3333, 0.4443], ["Ga", 0.6667, 0.6667, 0.4443], ["Ga", 0.8333, 1.0, 0.4443], ["Ga", 0.6667, 0.1667, 0.4443], ["Ga", 0.8333, 0.5, 0.4443], ["Ga", 0.0, 0.8333, 0.4443], ["Ga", 1.0, 0.3333, 0.4443], ["N", 0.0, 0.5, 0.4302], ["N", 0.1667, 0.8333, 0.4302], ["N", 0.0, 0.0, 0.4302], ["N", 0.1667, 0.3333, 0.4302], ["N", 0.3333, 0.6667, 0.4302], ["N", 0.3333, 0.1667, 0.4302], ["N", 0.5, 0.5, 0.4302], ["N", 0.6667, 0.8333, 0.4302], ["N", 0.5, 0.0, 0.4302], ["N", 0.6667, 0.3333, 0.4302], ["N", 0.8333, 0.6667, 0.4302], ["N", 0.8333, 0.1667, 0.4302], ["Ga", 0.0, 0.5, 0.3873], ["Ga", 0.1667, 0.8333, 0.3873], ["Ga", 0.0, 0.0, 0.3873], ["Ga", 0.1667, 0.3333, 0.3873], ["Ga", 0.3333, 0.6667, 0.3873], ["Ga", 0.3333, 0.1667, 0.3873], ["Ga", 0.5, 0.5, 0.3873], ["Ga", 0.6667, 0.8333, 0.3873], ["Ga", 0.5, 0.0, 0.3873], ["Ga", 0.6667, 0.3333, 0.3873], ["Ga", 0.8333, 0.6667, 0.3873], ["Ga", 0.8333, 0.1667, 0.3873], ["N", 0.1667, 0.6667, 0.3733], ["N", 0.3333, 1.0, 0.3733], ["N", 0.1667, 0.1667, 0.3733], ["N", 0.3333, 0.5, 0.3733], ["N", 0.5, 0.8333, 0.3733], ["N", 0.5, 0.3333, 0.3733], ["N", 0.6667, 0.6667, 0.3733], ["N", 0.8333, 1.0, 0.3733], ["N", 0.6667, 0.1667, 0.3733], ["N", 0.8333, 0.5, 0.3733], ["N", 0.0, 0.8333, 0.3733], ["N", 1.0, 0.3333, 0.3733], ["H", 0.3333, 1.0, 0.3509], ["H", 0.1667, 0.1667, 0.3509], ["H", 0.3333, 0.5, 0.3509], ["H", 0.5, 0.8333, 0.3509], ["H", 0.6667, 0.6667, 0.3509], ["H", 0.6667, 0.1667, 0.3509], ["H", 0.8333, 0.5, 0.3509], ["H", 0.0, 0.8333, 0.3509], ["H", 1.0, 0.3333, 0.3509], ["Ga", 0.0019, 0.5039, 0.0003], ["Ga", 0.1688, 0.8347, 0.0015], ["Ga", 0.0033, 0.0037, 0.0024], ["Ga", 0.1686, 0.3384, 0.0002], ["Ga", 0.3385, 0.6715, 0.0034], ["Ga", 0.3331, 0.1663, 0.9988], ["Ga", 0.4999, 0.4999, 0.0005], ["Ga", 0.6673, 0.8353, 0.999], ["Ga", 0.5033, 0.0005, 0.9983], ["Ga", 0.6668, 0.3311, 0.9989], ["Ga", 0.8341, 0.6718, 0.9989], ["Ga", 0.8371, 0.1708, 0.9981], ["N", 0.1686, 0.6693, 0.0147], ["N", 0.3361, 0.0018, 0.0134], ["N", 0.1701, 0.1719, 0.0139], ["N", 0.3353, 0.5013, 0.0154], ["N", 0.5057, 0.8383, 0.015], ["N", 0.4994, 0.3319, 0.0134], ["N", 0.6675, 0.6668, 0.0135], ["N", 0.8358, 0.0043, 0.0137], ["N", 0.6695, 0.1668, 0.0136], ["N", 0.8327, 0.5032, 0.0127], ["N", 0.001, 0.8339, 0.015], ["N", 0.0016, 0.3374, 0.0138], ["Ga", 0.1666, 0.6668, 0.0573], ["Ga", 0.3346, 0.0007, 0.0564], ["Ga", 0.1678, 0.168, 0.0568], ["Ga", 0.3336, 0.4996, 0.0575], ["Ga", 0.5018, 0.8351, 0.0571], ["Ga", 0.4999, 0.3329, 0.0563], ["Ga", 0.667, 0.6669, 0.0565], ["Ga", 0.833, 0.001, 0.0565], ["Ga", 0.6672, 0.1664, 0.0561], ["Ga", 0.8327, 0.5004, 0.0561], ["Ga", 0.9996, 0.8327, 0.0573], ["Ga", 0.9998, 0.3334, 0.0566], ["N", 0.0, 0.5, 0.071], ["N", 0.1667, 0.8333, 0.071], ["N", 0.0, 0.0, 0.071], ["N", 0.1667, 0.3333, 0.071], ["N", 0.3333, 0.6667, 0.071], ["N", 0.3333, 0.1667, 0.071], ["N", 0.5, 0.5, 0.071], ["N", 0.6667, 0.8333, 0.071], ["N", 0.5, 0.0, 0.071], ["N", 0.6667, 0.3333, 0.071], ["N", 0.8333, 0.6667, 0.071], ["N", 0.8333, 0.1667, 0.071], ["Ga", 0.0, 0.5, 0.1139], ["Ga", 0.1667, 0.8333, 0.1139], ["Ga", 0.0, 0.0, 0.1139], ["Ga", 0.1667, 0.3333, 0.1139], ["Ga", 0.3333, 0.6667, 0.1139], ["Ga", 0.3333, 0.1667, 0.1139], ["Ga", 0.5, 0.5, 0.1139], ["Ga", 0.6667, 0.8333, 0.1139], ["Ga", 0.5, 0.0, 0.1139], ["Ga", 0.6667, 0.3333, 0.1139], ["Ga", 0.8333, 0.6667, 0.1139], ["Ga", 0.8333, 0.1667, 0.1139], ["N", 0.1667, 0.6667, 0.1279], ["N", 0.3333, 1.0, 0.1279], ["N", 0.1667, 0.1667, 0.1279], ["N", 0.3333, 0.5, 0.1279], ["N", 0.5, 0.8333, 0.1279], ["N", 0.5, 0.3333, 0.1279], ["N", 0.6667, 0.6667, 0.1279], ["N", 0.8333, 1.0, 0.1279], ["N", 0.6667, 0.1667, 0.1279], ["N", 0.8333, 0.5, 0.1279], ["N", 0.0, 0.8333, 0.1279], ["N", 1.0, 0.3333, 0.1279], ["Ga", 0.1667, 0.6667, 0.1708], ["Ga", 0.3333, 1.0, 0.1708], ["Ga", 0.1667, 0.1667, 0.1708], ["Ga", 0.3333, 0.5, 0.1708], ["Ga", 0.5, 0.8333, 0.1708], ["Ga", 0.5, 0.3333, 0.1708], ["Ga", 0.6667, 0.6667, 0.1708], ["Ga", 0.8333, 1.0, 0.1708], ["Ga", 0.6667, 0.1667, 0.1708], ["Ga", 0.8333, 0.5, 0.1708], ["Ga", 0.0, 0.8333, 0.1708], ["Ga", 1.0, 0.3333, 0.1708], ["N", 0.0, 0.5, 0.1848], ["N", 0.1667, 0.8333, 0.1848], ["N", 0.0, 0.0, 0.1848], ["N", 0.1667, 0.3333, 0.1848], ["N", 0.3333, 0.6667, 0.1848], ["N", 0.3333, 0.1667, 0.1848], ["N", 0.5, 0.5, 0.1848], ["N", 0.6667, 0.8333, 0.1848], ["N", 0.5, 0.0, 0.1848], ["N", 0.6667, 0.3333, 0.1848], ["N", 0.8333, 0.6667, 0.1848], ["N", 0.8333, 0.1667, 0.1848], ["Ga", 0.0, 0.5, 0.2277], ["Ga", 0.1667, 0.8333, 0.2277], ["Ga", 0.0, 0.0, 0.2277], ["Ga", 0.1667, 0.3333, 0.2277], ["Ga", 0.3333, 0.6667, 0.2277], ["Ga", 0.3333, 0.1667, 0.2277], ["Ga", 0.5, 0.5, 0.2277], ["Ga", 0.6667, 0.8333, 0.2277], ["Ga", 0.5, 0.0, 0.2277], ["Ga", 0.6667, 0.3333, 0.2277], ["Ga", 0.8333, 0.6667, 0.2277], ["Ga", 0.8333, 0.1667, 0.2277], ["N", 0.1667, 0.6667, 0.2418], ["N", 0.3333, 1.0, 0.2418], ["N", 0.1667, 0.1667, 0.2418], ["N", 0.3333, 0.5, 0.2418], ["N", 0.5, 0.8333, 0.2418], ["N", 0.5, 0.3333, 0.2418], ["N", 0.6667, 0.6667, 0.2418], ["N", 0.8333, 1.0, 0.2418], ["N", 0.6667, 0.1667, 0.2418], ["N", 0.8333, 0.5, 0.2418], ["N", 0.0, 0.8333, 0.2418], ["N", 1.0, 0.3333, 0.2418], ["H", 0.3333, 1.0, 0.2641], ["H", 0.1667, 0.1667, 0.2641], ["H", 0.3333, 0.5, 0.2641], ["H", 0.5, 0.8333, 0.2641], ["H", 0.6667, 0.6667, 0.2641], ["H", 0.6667, 0.1667, 0.2641], ["H", 0.8333, 0.5, 0.2641], ["H", 0.0, 0.8333, 0.2641], ["H", 1.0, 0.3333, 0.2641], ["O", 0.3287, 0.5651, 0.9122], ["Al", 0.0932, 0.7953, 0.8293], ["Al", 0.4656, 0.303, 0.6693], ["O", 0.8814, 0.9595, 0.9118], ["O", 0.4684, 0.2981, 0.7067], ["O", 0.6429, 0.3056, 0.9596], ["O", 0.0037, 0.6475, 0.9068], ["O", 0.8423, 0.3489, 0.9067], ["O", 0.0036, 0.8065, 0.8611], ["O", 0.5274, 0.1595, 0.8048], ["O", 0.3089, 0.1436, 0.9576], ["O", 0.8384, 0.6685, 0.6567], ["Al", 0.1273, 0.1425, 0.6716], ["O", 0.8114, 0.8116, 0.707], ["Al", 0.8904, 0.7261, 0.7287], ["O", 0.3104, 0.4681, 0.8461], ["O", 0.2749, 0.0361, 0.8613], ["Al", 0.4675, 0.8497, 0.7314], ["O", 0.5383, 0.3056, 0.8476], ["Al", 0.2068, 0.0936, 0.8346], ["Al", 0.3145, 0.2879, 0.7743], ["O", 0.5399, 0.7869, 0.7021], ["O", 0.8176, 0.7475, 0.8104], ["Al", 0.0042, 0.3735, 0.678], ["O", 0.3039, 0.1506, 0.7534], ["Al", 0.85, 0.8688, 0.9454], ["O", 0.6926, 0.835, 0.9598], ["Al", 0.4002, 0.8452, 0.8431], ["Al", 0.5443, 0.8369, 0.6659], ["Al", 0.7887, 0.0352, 0.7629], ["O", 0.5994, 0.1348, 0.7035], ["Al", 0.6518, 0.7436, 0.7286], ["Al", 0.8371, 0.4941, 0.8933], ["O", 0.5036, 0.0191, 0.8567], ["O", 0.6348, 0.8735, 0.7509], ["Al", 0.837, 0.4727, 0.8215], ["Lu", 0.383, 0.5414, 0.6887], ["O", 0.8332, 0.2128, 0.6563], ["O", 0.4744, 0.7545, 0.8574], ["O", 0.7995, 0.8402, 0.8668], ["O", 0.2793, 0.0014, 0.7108], ["Al", 0.5939, 0.4371, 0.7318], ["O", 0.8692, 0.3831, 0.7001], ["O", 0.2131, 0.8543, 0.6545], ["O", 0.5313, 0.5608, 0.7207], ["O", 0.1035, 0.9305, 0.9091], ["O", 0.3029, 0.7758, 0.7081], ["O", 0.0219, 0.8717, 0.7508], ["Al", 0.7492, 0.9517, 0.8855], ["O", 0.9984, 0.6417, 0.8095], ["O", 0.021, 0.7259, 0.7015], ["O", 0.5, 0.4116, 0.7718], ["Al", 0.6633, 0.6104, 0.79], ["O", 0.0283, 0.2876, 0.8282], ["O", 0.0746, 0.6009, 0.7504], ["Al", 0.3912, 0.6891, 0.7876], ["Al", 0.9834, 0.9399, 0.8822], ["O", 0.4002, 0.3728, 0.8934], ["O", 0.3983, 0.6819, 0.6531], ["Al", 0.1604, 0.9903, 0.9452], ["O", 0.6955, 0.8346, 0.6528], ["O", 0.8239, 0.1695, 0.7394], ["O", 0.3088, 0.8712, 0.9028], ["Al", 0.4522, 0.138, 0.7285], ["O", 0.7207, 0.0874, 0.7944], ["Al", 0.4823, 0.621, 0.8409], ["O", 0.4718, 0.9971, 0.7503], ["Al", 0.1384, 0.8066, 0.8868], ["O", 0.5094, 0.9863, 0.9586], ["O", 0.6019, 0.278, 0.6529], ["O", 0.0139, 0.9909, 0.9619], ["O", 0.4754, 0.4606, 0.6566], ["O", 0.8646, 0.7079, 0.9565], ["O", 0.8559, 0.2005, 0.958], ["Al", 0.0606, 0.5573, 0.786], ["O", 0.0748, 0.0934, 0.8585], ["O", 0.1662, 0.4818, 0.7012], ["Lu", 0.6718, 0.1566, 0.9309], ["Al", 0.5954, 0.1855, 0.8418], ["Al", 0.0036, 0.677, 0.9453], ["Al", 0.7472, 0.2596, 0.7267], ["Al", 0.8004, 0.7002, 0.849], ["O", 0.434, 0.8571, 0.8036], ["O", 0.116, 0.2964, 0.6581], ["O", 0.2149, 0.3628, 0.7795], ["O", 0.3626, 0.6805, 0.75], ["O", 0.692, 0.4737, 0.8046], ["O", 0.8274, 0.1038, 0.865], ["Al", 0.3396, 0.5167, 0.9485], ["Al", 0.5194, 0.3184, 0.8065], ["O", 0.1087, 0.9426, 0.8102], ["O", 0.5544, 0.9919, 0.6525], ["O", 0.8307, 0.5489, 0.8564], ["O", 0.6246, 0.2936, 0.7448], ["O", 0.7421, 0.6885, 0.7561], ["Al", 0.0039, 0.2052, 0.8629], ["Al", 0.6598, 0.1637, 0.6682], ["O", 0.7715, 0.5466, 0.7146], ["O", 0.6259, 0.9584, 0.9076], ["O", 0.6728, 0.4706, 0.9037], ["O", 0.1017, 0.3245, 0.8909], ["Al", 0.5579, 0.4286, 0.8739], ["Al", 0.1592, 0.0303, 0.7323], ["Al", 0.9528, 0.8874, 0.7868], ["O", 0.0077, 0.5314, 0.9597], ["O", 0.5076, 0.1713, 0.9066], ["Al", 0.202, 0.6156, 0.7278], ["O", 0.4691, 0.4793, 0.9601], ["O", 0.7734, 0.2955, 0.838], ["O", 0.5135, 0.6403, 0.802], ["Al", 0.2027, 0.8415, 0.6917], ["O", 0.2175, 0.7781, 0.8502], ["O", 0.3595, 0.6701, 0.9639], ["Al", 0.539, 0.0273, 0.7864], ["Al", 0.8577, 0.2372, 0.8131], ["Lu", 0.494, 0.3248, 0.934], ["O", 0.6079, 0.582, 0.8529], ["Lu", 0.4398, 0.8164, 0.9281], ["Al", 0.1944, 0.4121, 0.814], ["O", 0.9938, 0.5107, 0.6567], ["O", 0.3252, 0.2363, 0.8118], ["O", 0.1055, 0.1143, 0.708], ["O", 0.9176, 0.0172, 0.7794], ["O", 0.179, 0.3741, 0.96], ["Al", 0.2833, 0.4327, 0.8857], ["Al", 0.3969, 0.0366, 0.8847], ["Al", 0.8397, 0.8249, 0.6695], ["Lu", 0.0106, 0.3647, 0.9323], ["O", 0.9887, 0.9836, 0.6547], ["Al", 0.8934, 0.5567, 0.686], ["O", 0.2191, 0.5801, 0.803], ["O", 0.9132, 0.3975, 0.7944], ["O", 0.151, 0.8328, 0.9599], ["O", 0.2961, 0.1791, 0.6549]]}, "definitions": "The barrier for holes is the channel's valence edge less the insulator's, and that for electrons is the insulator's conduction edge less the channel's. By our own rule, the glass's valence edge passes over one filled level for every 20 anions, which in oxides usually puts it 0.2 to 0.7 eV under the highest, and with nitrogen can put it further. Its conduction edge passes over up to as many empty levels that are spread over fewer than ten atoms.", "run_times": ["r²SCAN and HSE06 on the channel's crystal (4 atoms): 11 s on 16 vCPUs (Intel Xeon).", "melt, quench and vibrations of the glass with PET-MAD, 6 runs (120 atoms): 3,182 to 3,355 s each on 4 vCPUs (AMD EPYC).", "r²SCAN relaxation of the glass in the DFT code, 6 runs (120 atoms): 124 to 582 s each on 16 vCPUs (AMD EPYC, Intel Xeon).", "levels of the glass in the DFT code, once with HSE06 and twice with dielectric-dependent PBE0, 6 runs (120 atoms): 195 to 368 s each on 16 vCPUs (AMD EPYC, Intel Xeon).", "melt and quench of the insulator on the channel with PET-MAD, 10 runs (302 atoms): 907 to 1,875 s each on 16 vCPUs (AMD EPYC, Intel Xeon).", "r²SCAN relaxation of the stack in the DFT code, 10 runs (392 atoms): 325 to 729 s each on 16 vCPUs (AMD EPYC, Intel Xeon)."]}